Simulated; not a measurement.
{"formula": "NaLi2Tl3Br6", "space_group": "C2/m", "property": "orbital make-up of the electronic states", "method": {"name": "r²SCAN+rVV10, with Löwdin's projections of the states", "program": "our DFT code", "known_error": "In our tests on 61 crystals, our DFT code and VASP agreed within 0.05 eV on a centre and 1 point on a share nine times in ten, but another choice of orbitals often changes a share by 10 to 60% of itself, and typically moves a centre by 0.1 eV, or by 0.3 for an early metal's d and 0.7 for a metal's p."}, "notes": ["Our DFT code projects the states on free atoms' orbitals, made orthogonal by Löwdin's method, and our own script averages over energy, so counts and shares are approximate.", "A shell's centre is the mean energy of the middle 80% of its filled states, over all its element's atoms, and its marks are the means around their 10% and 90% points. Its count includes its share of the bonds, so a formally empty shell has one too.", "Energies are from the valence-band top, and states are counted down to −17 eV. A shell may have gaps between its marks, so its centre is a mean and needn't be a level. Weight in a distant band can pull a mark far out, and the centre too.", "The shares of the highest filled and the lowest empty state are means over any states that are degenerate with them. Those within 0.3 eV can differ, since a flatter band nearby can outweigh that state.", "The rest of the states lies in shells that aren't named, such as most elements' outer s, or in no orbital, as between the atoms. Most metals' empty p shells aren't projected on, so their neighbours' counts and shares take in part of that weight.", "These states are calculated without spin–orbit coupling, which would split Br 4p and Tl 6p.", "The remaining notes are on the crystal's structure and ground state.", "Without spin–orbit coupling, the gap in r²SCAN+rVV10 of a halide of Tl or Pb is typically about 10% too narrow.", "With spin–orbit coupling a gap in r²SCAN+rVV10 is usually too narrow, so it needn't be nearer the real one than the gap without."], "values": {"filled_shells": {"Tl 6s": {"electrons_per_atom": 1.9, "centre_eV": -3.91, "lower_mark_eV": -5.4, "upper_mark_eV": -0.7}, "Tl 6p": {"electrons_per_atom": 0.9, "centre_eV": null, "lower_mark_eV": null, "upper_mark_eV": -1.7}, "Br 4p": {"electrons_per_atom": 5.5, "centre_eV": -1.99, "lower_mark_eV": -3.4, "upper_mark_eV": -1.0}}, "shares_within_0.3_eV_of_the_valence_band_top_percent": {"Br 4p": 76, "Tl 6s": 22, "Tl 6p": 1, "the rest": 1}, "shares_within_0.3_eV_of_the_conduction_band_bottom_percent": {"Tl 6p": 74, "Br 4p": 15, "Tl 6s": 1, "the rest": 10}, "shares_of_the_highest_filled_state_percent": {"Br 4p": 77, "Tl 6s": 21, "Tl 6p": 1, "the rest": 1}, "shares_of_the_lowest_empty_state_percent": {"Tl 6p": 75, "Br 4p": 14, "the rest": 10}}, "structure": {"cell": {"a": 19.179, "b": 4.194, "c": 8.894, "beta": 108.76}, "sites": [["Na", "2a", 0, 0, 0], ["Li", "4i", 0.3287, 0, 0.6624], ["Tl", "2c", 0, 0, 0.5], ["Tl", "4i", 0.3379, 0, 0.1775], ["Br", "4i", 0.1645, 0, 0.1088], ["Br", "4i", 0.179, 0, 0.5518], ["Br", "4i", 0.4794, 0, 0.7623]], "relaxed_in": "r²SCAN+rVV10", "starting_structure": "a calculated one from the Alexandria database"}, "ground_state": {"method": "r²SCAN+rVV10", "program": "our DFT code", "energy_above_hull_meV_per_atom": 44, "magnetic_order": "none"}, "notes_on_the_results": {"notes": ["Part of Tl 6p lies far down, among the s bands, which pull its lower mark down to −14.2 eV, and can pull its centre too, which comes out at −4.43 eV, so neither is given as a value."]}, "run_times": {"this_property": ["Our DFT code, r²SCAN+rVV10 single point with density of states (12 atoms, 108 k-points, 1,372-point k-mesh for the density of states): 99 s on 16 vCPUs (Intel Xeon)."]}}